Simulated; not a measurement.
{"formula": "C2H8AsNO3", "space_group": "P2_1", "property": "band gap", "method": {"name": "HSE06, without phonons or spin–orbit coupling, but for the values that name the coupling", "program": "dft"}, "notes": ["Coordinates of k are in the reciprocal axes of the conventional cell."], "structure": {"cell": {"a": 4.681, "b": 18.615, "c": 6.097, "beta": 91.95}, "sites": [["C", "2a", 0.0286, 0, 0.3383], ["C", "2a", 0.0872, 0.452, 0.8429], ["C", "2a", 0.4664, 0.3733, 0.3058], ["C", "2a", 0.459, 0.815, 0.8568], ["H", "2a", 0.0444, 0.1076, 0.4094], ["H", "2a", -0.0043, 0.933, 0.8506], ["H", "2a", 0.0693, 0.3961, 0.786], ["H", "2a", 0.0954, 0.4936, 0.5151], ["H", "2a", 0.1081, 0.3296, 0.4111], ["H", "2a", 0.1918, 0.088, 0.1692], ["H", "2a", 0.1761, 0.5889, 0.8121], ["H", "2a", 0.2512, 0.9867, 0.3803], ["H", "2a", 0.2419, 0.8227, 0.9121], ["H", "2a", 0.315, 0.4639, 0.8755], ["H", "2a", 0.293, 0.7381, 0.6468], ["H", "2a", 0.3447, 0.2394, 0.3436], ["H", "2a", 0.3933, 0.3164, 0.0009], ["H", "2a", 0.4109, 0.8647, 0.5393], ["H", "2a", 0.4781, 0.6996, 0.859], ["H", "2a", 0.4721, 0.9253, 0.76], ["As", "2a", -0.0025, 0.7174, 0.2542], ["As", "2a", 0.5013, 0.1002, 0.7807], ["O", "2a", 0.033, 0.2495, 0.4833], ["O", "2a", 0.0729, 0.9642, 0.9677], ["O", "2a", 0.1346, 0.1259, 0.7084], ["O", "2a", 0.1691, 0.3762, 0.3438], ["O", "2a", 0.3675, 0.6901, 0.2857], ["O", "2a", 0.5066, 0.1091, 0.0607], ["N", "2a", 0.0194, 0.0765, 0.2701], ["N", "2a", 0.474, 0.7434, 0.7515]], "relaxed_in": "r²SCAN+rVV10", "starting_structure": "a measured one from the Crystallography Open Database"}, "values": {"band_gap_eV": 5.34, "gap_type": "direct", "valence_top_at": "zone-boundary point k = (0, 0, 0.5)", "conduction_bottom_at": "zone-boundary point k = (0, 0, 0.5)", "least_direct_gap_eV": 5.34, "band_gap_with_spin_orbit_eV": 5.34}, "ground_state": {"method": "r²SCAN+rVV10", "program": "dft", "energy_above_hull_meV_per_atom": 114, "band_gap_eV": 4.41, "magnetic_order": "none"}, "notes_on_the_results": {"notes": ["Spin–orbit coupling doesn't change the gap in r²SCAN on this structure, and so is taken not to change HSE06's."], "on_the_method": {"known_error": "In our tests on crystals other than halides to which it gave 4 to 6 eV, HSE06 missed 14 measured band gaps by 0.4 eV on average, nearly always too narrow, and 28 edges of absorption by as much, either way."}}, "run_times": {"this_property": ["HSE06 single point with band energies (60 atoms, 12 k-points, bands at 6 k-points): 51 s on 16 vCPUs (AMD EPYC).", "r²SCAN single point, 2 runs (60 atoms): 15 s (18 k-points) and 32 s (84 k-points) on 16 vCPUs (AMD EPYC).", "r²SCAN single point with band energies, 3 runs (60 atoms, 18 k-points): from 15 s (bands at 10 k-points) to 35 s (bands at 58 k-points) on 16 vCPUs (AMD EPYC), summing to 71 s.", "r²SCAN+SOC single point with band energies (60 atoms, 18 k-points, with a search for the band edges over many further k-points): 3.3 min on 16 vCPUs (AMD EPYC).", "Together these used 98 vCPU-minutes.", "Of these, the runs added for a study of the band edges with spin–orbit coupling (methods run: r²SCAN, r²SCAN+SOC) used 85 vCPU-minutes.", "A calculation may also rest on runs that weren't added for it."]}}